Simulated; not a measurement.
{"formula": "La6Pt5Au", "space_group": "C2/m", "property": "Mössbauer parameters", "of": {"nucleus": "197Au"}, "method": {"name": "r²SCAN", "program": "dft", "known_error": "Those of linear gold(I) were 11 to 38% too small, and those of square-planar gold(III) up to 1.9 mm/s off, most of all where the measured one is near zero."}, "notes": ["Spin–orbit coupling is left out, which can move the gradients at and beside Pt and Au. In our tests it moved some heavy elements' by next to nothing, and Bi's in Bi₂Se₃ by over half.", "Where the asymmetry is near 1, the signs and Vzz's axis say little.", "The line was fitted to shifts from −1.47 to +2.45 mm/s, so one outside that range may be further off."], "values": {"sites": {"Au": {"isomer_shift_mm_per_s": null, "quadrupole_splitting_mm_per_s": 0.13, "Vzz_1e21_V_per_m2": 1.14, "asymmetry": 0.82, "Vzz_axis": "at 52° to its shortest bond (to La)"}}}, "structure": {"cell": {"a": 7.409, "b": 12.826, "c": 7.383, "beta": 109.55}, "sites": [["La", "4i", 0.2383, 0, 0.7531], ["La", "8j", 0.2414, 0.1726, 0.2432], ["Pt", "2a", 0, 0, 0], ["Pt", "4g", 0, 0.3376, 0], ["Pt", "4h", 0, 0.1674, 0.5], ["Au", "2d", 0, 0.5, 0.5]], "relaxed_in": "r²SCAN", "starting_structure": "a calculated one from the Alexandria database"}, "ground_state": {"method": "r²SCAN", "program": "dft", "energy_above_hull_meV_per_atom": 27, "magnetic_order": "none"}, "notes_on_the_results": {"notes": ["The parameters are for atoms at rest. Velocities are for the γ ray of 77.3 keV. The splitting has the sign of eQVzz, for the ground level's tabulated quadrupole moment Q of +547 mb (Stone, IAEA, INDC(NDS)-0833, 2021).", "At Au the isomer shift comes out as +9.34 mm/s.", "At Au, a coarser mesh of k-points changes the quadrupole splitting by 0.01 mm/s.", "By Löwdin's projections in the DFT code, Au's d orbitals hold 9.62 electrons, and dxy + dx²−y² − (dxz + dyz)/2 − dz² is 0.00, with z along the axis of Vzz. These counts move charge from anions to cations, so they compare only between sites with like neighbours, and to about 0.03 electron. A positive imbalance makes Vzz more positive, but uneven p orbitals, which aren't counted, often outweigh it.", "The isomer shift is against a source in Pt, from the density at the nucleus by a straight line that is fitted to the measured shifts of 12 sites. It misses those by nearly a fifth of their range, so the shift isn't given as a value."]}, "run_times": {"this_property": ["r²SCAN single point with electric field gradients (12 atoms, 576 k-points): 68 s on 16 vCPUs (Intel Xeon).", "r²SCAN single point with electric field gradients on a coarser k-mesh as a check (12 atoms, 288 k-points): 87 s on 4 vCPUs (Intel Xeon).", "r²SCAN single point (12 atoms, 288 k-points): 30 s on 16 vCPUs (AMD EPYC).", "Together these used 32 vCPU-minutes."]}}